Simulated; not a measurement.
{"formula": "Sc3Te4", "space_group": "Pbam", "property": "band gap", "method": {"name": "HSE06, without phonons or spin–orbit coupling, but for the values that name the coupling", "program": "dft", "known_error": "In our tests HSE06 closed several narrow gaps, of up to 0.3 eV, and an optical one of 0.75 eV. A zero can also be false where the real crystal has a lower symmetry."}, "notes": ["The calculation keeps the crystal's symmetry, so it could miss a gap that needs orbitals or charges to order, or atoms to pair."], "values": {"band_gap_eV": 0.0, "band_gap_with_spin_orbit_eV": 0.0}, "structure": {"cell": {"a": 6.763, "b": 14.269, "c": 4.129}, "sites": [["Sc", "2a", 0, 0, 0], ["Sc", "4h", 0.0137, 0.2471, 0.5], ["Te", "4g", 0.2337, 0.6626, 0], ["Te", "4h", 0.2444, 0.9162, 0.5]], "relaxed_in": "r²SCAN+rVV10", "starting_structure": "a guess, made by putting other elements into another crystal's structure, and relaxing or resizing it with learned potentials"}, "ground_state": {"method": "r²SCAN+rVV10", "program": "dft", "energy_above_hull_meV_per_atom": 0, "band_gap_eV": 0.0, "band_gap_with_spin_orbit_eV": 0.0, "magnetic_order": "none"}, "notes_on_the_results": {"notes": ["When HSE06 is made self-consistent with spin–orbit coupling, there is still no gap."]}, "run_times": {"this_property": ["HSE06 single point with band energies (14 atoms, 40 k-points, bands at 10 k-points): 4.1 min on 32 vCPUs (AMD EPYC).", "r²SCAN+SOC single point with band energies (14 atoms, 72 k-points, with a search for the band edges over many further k-points): 64 s on 16 vCPUs (AMD EPYC).", "HSE06+SOC single point with band energies (14 atoms, 40 k-points, bands at 2 k-points): 71 min on 16 vCPUs (AMD EPYC).", "r²SCAN single point (14 atoms, 24 k-points): 13 s on 4 vCPUs (AMD EPYC).", "r²SCAN single point (14 atoms, 240 k-points): 13 s on 16 vCPUs (AMD EPYC).", "r²SCAN single point with band energies (14 atoms, 112 k-points, bands at 131 k-points): 20 s on 16 vCPUs (AMD EPYC).", "Together these used 21 vCPU-hours."]}}